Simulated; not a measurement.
{"formula": "SrCo4B4", "space_group": "P4_2/n", "property": "Bader charges", "method": {"name": "r²SCAN, with Bader's analysis of the density", "program": "our DFT code", "known_error": "In our tests on over 100 crystals, our DFT code's and VASP's mean charges of an element differed by 0.01 e in the median, and by about 0.3 e at most, in perchlorates, where our DFT code's match a calculation with all the electrons."}, "notes": ["A Bader charge is not an oxidation state: in a salt it's usually smaller, and in an alloy it also counts how the atoms share the space.", "Our own script averages the atoms' charges, and gives any maximum of the density on a bond between two like atoms of a non-metal or metalloid to those atoms.", "Electrons between the atoms, as in an electride, count as an atom's unless the density has a maximum there.", "The remaining notes are on the crystal's structure and ground state.", "r²SCAN puts the magnetic metals Cr, Fe and Co too low in energy beside many of their compounds, so one that has been made can seem unstable, most of all where that element is among its competing phases.", "r²SCAN can give a metal moments that are too large, or that the real one lacks, and can choose the wrong order."], "structure": {"origin_choice": 2, "cell": {"a": 7.091, "c": 3.754}, "sites": [["Sr", "2a", 0.25, 0.25, 0.25], ["Co", "8g", 0.1156, 0.6366, 0.1442], ["B", "8g", 0.0507, 0.9144, 0.1461]], "relaxed_in": "r²SCAN", "starting_structure": "a calculated one from the Alexandria database"}, "values": {"mean_charges_e": {"Sr": 1.34, "Co": 0.05, "B": -0.38}, "mean_basin_volumes_Å3": {"Sr": 15.3, "Co": 10.7, "B": 9.0}}, "ground_state": {"method": "r²SCAN", "program": "our DFT code", "energy_above_hull_meV_per_atom": 38, "magnetic_order": "ferromagnetic"}, "run_times": {"this_property": ["Our DFT code, r²SCAN single point with Bader charges (18 atoms, 512 k-points, spin-polarised): 54 s on 16 vCPUs (AMD EPYC)."]}}